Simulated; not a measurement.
{"formula": "Ba2SrWO6", "space_group": "R-3", "property": "point defect", "of": {"defect": "interstitial H"}, "method": {"name": "HSE06 supercell at one k-point, with the atoms held where r²SCAN left them after a search in PBEsol, and corrected for its size", "program": "VASP 6.6.1, with our DFT code for the band gap and the permittivities, and pydefect 0.10.1 for the correction"}, "notes": ["Charges from +1 to −1 were calculated, in a supercell of 60 atoms whose images lie 10.4 Å apart. There, at one mean-value k-point, away from Γ, VASP relaxed ten defect structures with PBEsol, and then, with r²SCAN, the best at each charge that the defect held. A relaxation stops, often at its first step in the second functional, once it is predicted to gain under 4 meV more in the first or 8 meV in the second, and that gain is counted. One that runs out of steps may have up to 50 meV left. The size correction (after Kumagai and Oba) uses a static permittivity of 21 to 43 by axis.", "Only its likeliest places were calculated, so a lower one may have been missed. Only the nearest neighbours are listed, so longer bonds may be left out.", "In such a compound of W, HSE06's gap may be too wide as well as too narrow, and the levels' depths err with it.", "The remaining notes are on the crystal's structure and ground state.", "In a wide-gap oxide of Ti, V, Nb, Ta, Mo or W, the gap in r²SCAN is typically 0 to 15% below the measured edge of absorption, by our tests."], "caution": "Some of these results are doubtful; see the notes after them.", "values": {"host_band_gap_eV": 4.44, "stable_charges": null, "transition_levels": [{"charges": "+1/-1", "above_valence_band_eV": null, "below_conduction_band_eV": null}]}, "structure": {"cell": {"a": 6.125, "c": 14.634}, "sites": [["Ba", "6c", 0, 0, 0.2525], ["Sr", "3a", 0, 0, 0], ["W", "3b", 0, 0, 0.5], ["O", "18f", 0.0444, 0.4612, 0.2426]], "relaxed_in": "r²SCAN", "starting_structure": "a calculated one from the Materials Project"}, "ground_state": {"method": "r²SCAN", "program": "our DFT code", "energy_above_hull_meV_per_atom": 0, "magnetic_order": "none"}, "notes_on_the_results": {"notes": ["VASP then ran HSE06 on three of the defect's structures and on the perfect cell, with the atoms held. Those are the states that were stable in r²SCAN or might become so, and the hybrid hasn't tested any other charge. The valence-band top is the perfect cell's highest level, moved by r²SCAN's step from its k-point to the true top, and the gap of 4.4 eV is HSE06's by our DFT code. These values leave out spin–orbit coupling, which narrows the ground state's gap by 0.02 eV.", "As the Fermi level rises through the gap, the defect's charge seems to go from +1 to −1. (+1/−1) isn't settled: at a charge of 0, the study in r²SCAN, with self-interaction taken out, traps its electron, and the hybrid binds it less than that study does, and by under 0.6 eV if at all, on a structure from that study. Whatever that state's energy, the charges +1 and −1 cross 4.20 eV above the valence-band top and 0.24 eV below the conduction-band bottom, so the donor level is at least that deep. The charge of −1 may not be stable at all, since the state at a charge of 0 may lie lower.", "Counting from the valence-band top, the study from r²SCAN's energies, in the same gap, has (+1/0) at 3.90 eV; (0/−1) unsettled at 4.33 eV. That study's energy at a charge of 0 isn't plain r²SCAN's, whose self-interaction tends to spread a carrier. The trapped electron's energy is taken from its orbital, as calculated in the same structure without that carrier.", "At a charge of +1, it has 1 O at 0.98 Å. At a charge of −1, it has 1 Sr at 2.31 Å, 2 Ba at 2.35 Å and 4 O at 2.36 to 2.73 Å.", "With self-interaction taken out, the study in r²SCAN traps an electron 0.53 eV from the conduction-band bottom, at a charge of 0. Methods can differ by half an eV or more on such a carrier, even on one structure.", "These further numbers aren't settled. A state at a charge of 0 isn't counted, since a carrier is bound less than in r²SCAN with its self-interaction taken out. If it is counted, then by HSE06's own states, at +1, 0 and −1, the metastable (+1/0) lies 0.21 eV below the conduction-band bottom.", "Another form of this crystal is 1 meV per atom lower, so this one may be unstable to a distortion that this supercell can't hold."], "on_the_method": {"known_error": "This sort of defect wasn't checked systematically, but donors' levels deeper than 0.1 eV were 0.3 eV from measured ones on average, and anion vacancies' 0.5 eV."}}, "run_times": {"this_property": ["Our DFT code, r²SCAN single point (10 atoms, 4×4×4 k-mesh): 7 s on 4 vCPUs (AMD EPYC).", "Our DFT code, HSE06 single point with band energies (10 atoms, 3×3×3 k-mesh, bands at 2 k-points): 21 s on 16 vCPUs (AMD EPYC).", "Our DFT code, r²SCAN single point with band energies (10 atoms, 5×5×5 k-mesh, bands at 4 k-points): 6 s on 4 vCPUs (AMD EPYC).", "Our DFT code, r²SCAN DFPT Γ-point phonons, permittivity and Born charges with their ground state (10 atoms, 4×4×4 k-mesh, further k-points of its own for the field's response): 17 s on 16 vCPUs (AMD EPYC).", "pydefect, finite-size charge corrections, 18 runs: 2 to 3 s each on 4 vCPUs, summing to 49 s.", "Its runs, timed or not, include those on the perfect crystal, and the semilocal search for the defect's structures."]}}